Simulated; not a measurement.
{"formula": "FeO(SO4)", "space_group": "C2/c", "property": "relaxed structure and formation energy", "method": {"name": "r²SCAN+U (U = 2.5 eV on Fe)", "program": "dft", "known_error": "On oxides and halides with a U in our tests, it missed measured formation enthalpies by 0.03 eV per atom and volumes by 1% on average. Its competing phases and elements may have used any of our builds. Put on one zero, their energies agreed within 0.13 meV per atom in nine of ten, but about one magnetic run in fifty ended in another state."}, "notes": ["A learned potential took the relaxation's first steps, and DFT finished it. No distortion of lower symmetry was looked for, except any that an order of spins or orbitals brings, so the crystal may be unstable against one.", "The hull is built from a list of measured and predicted phases of these elements, in the same method. Most of those were relaxed by a learned potential and then loosely by DFT, which in a few left the potential's cell as it was.", "The energies of the metals with a U, and of O₂, F₂ and Cl₂, each have a shift that is fitted to measured formation enthalpies.", "A label such as O1 counts that element's sites, in the structure's order.", "The formation energy is relative to Fe's fitted energy, orthorhombic S₈ and O₂'s fitted energy.", "The relaxed crystal is itself among the listed phases, one from the Materials Project.", "Its gap is called direct or indirect in the zone of the magnetic cell, which is twice as large as the crystal's primitive cell and folds its bands.", "In our tests on oxides, the gap in r²SCAN with a U missed measured ones by 0.5 eV on average, and was about as often too wide as too narrow.", "r²SCAN+U can choose the wrong magnetic order, or give one to a crystal that really has none."], "caution": "Some of these results are doubtful; see the notes after them.", "values": {"formation_energy_eV_per_atom": -1.342, "energy_above_hull_meV_per_atom": 159, "band_gap_eV": 0.75, "gap_is_direct": false, "least_direct_gap_eV": 0.83, "density_g_per_cm3": 3.42, "volume_Å3_per_atom": 11.66, "magnetic_order": "antiferromagnetic", "kind_of_order_is_decided_in_this_method": true, "net_moment_μB_per_formula_unit": 0.0, "dimensions_of_bonding": 3, "is_polar": false, "nearest_neighbours_Å": {"S–O": 1.46, "Fe–O": 1.79}, "neighbours": {"Fe": "6 O (2 at 1.79, 2 at 1.96 and 2 at 2.07 Å) [FeO₆ octahedron, uneven bonds]", "S": "4 O (2 at 1.46 and 2 at 1.49 Å)", "O1": "2 Fe at 1.79 Å (139° apart)", "O2": "1 S at 1.49 Å and 1 Fe at 1.96 Å (S–O–Fe 129°)", "O3": "1 S at 1.46 Å and 1 Fe at 2.07 Å (S–O–Fe 142°)"}, "shortest_distances_of_other_pairs_Å": {"Fe–Fe": 3.36}, "lowest_mixture_of_other_formulas": [{"formula": "Fe2(SO4)3", "space_group": "R-3", "share_of_atoms": 0.809, "formation_energy_eV_per_atom": -1.604, "structure_is_from": "the Materials Project"}, {"formula": "Fe2O3", "space_group": "R-3c", "share_of_atoms": 0.119, "formation_energy_eV_per_atom": -1.703, "structure_is_from": "the Materials Project"}, {"formula": "O2", "share_of_atoms": 0.071}], "energy_above_that_mixture_meV_per_atom": 159}, "structure": {"cell": {"a": 6.723, "b": 7.961, "c": 6.71, "beta": 114.6}, "sites": [["Fe", "4a", 0, 0, 0], ["S", "4e", 0, 0.3306, 0.25], ["O", "4e", 0, 0.9217, 0.25], ["O", "8f", 0.0944, 0.2227, 0.1291], ["O", "8f", 0.1746, 0.4355, 0.4054]], "relaxed_in": "r²SCAN+U (U = 2.5 eV on Fe)", "before_relaxation": {"source": "a calculated one from the Alexandria database", "space_group": "C2/c", "cell": {"a": 6.872, "b": 8.035, "c": 6.945, "beta": 115.22}, "sites": [["Fe", "4a", 0, 0, 0], ["S", "4e", 0, 0.3333, 0.25], ["O", "4e", 0, 0.9229, 0.25], ["O", "8f", 0.0876, 0.2261, 0.1279], ["O", "8f", 0.1754, 0.4386, 0.3981]]}}, "notes_on_the_results": {"notes": ["Through its 6 O, Fe shares corners with 2 Fe (Fe–O–Fe 139°) and 4 S. Through its 4 O, S shares corners with 4 Fe.", "Another structure of this formula, one from the Materials Project in space group Pnma, lies 15 meV per atom above the crystal.", "In its magnetic order, a distortion shifts atoms by up to 0.02 Å, which is averaged out in the structure that is given. Before that averaging, Fe has 6 O at 1.77 to 2.09 Å.", "Occupations of the d shells' natural orbitals, out of 1 for each spin, with U = 2.5 eV on Fe: Fe, majority 0.99 × 3, 0.98, 0.73 and minority 0.35, 0.25, 0.21, 0.17, 0.09.", "The electrons with a U may settle in several states, and this is the lowest that a search found in this cell."]}, "run_times": {"relaxation_and_ground_state": ["The learned potential PET-OMat, first guess at the structure, which DFT may not use (14 atoms): 8 s on 4 vCPUs (Intel Xeon).", "r²SCAN+U single point, 6 runs: from 15 s (14 atoms, 128 k-points, light settings) to 29 s (28 atoms, 18 k-points, spin-polarised, light settings) on 4 vCPUs (Intel Xeon), summing to 2.1 min.", "r²SCAN+U single point, 16 runs (spin-polarised): from 7 s (14 atoms, 128 k-points, light settings) to 38 s (28 atoms, 64 k-points, light settings) on 16 vCPUs, summing to 4.5 min.", "r²SCAN+U search for the lowest filling of the orbitals, 2 runs (spin-polarised, light settings): 17 s (14 atoms, 18 k-points) and 30 s (28 atoms, 9 k-points) on 4 vCPUs (Intel Xeon).", "r²SCAN+U relaxation, 3 runs (spin-polarised): from 27 s (14 atoms, 128 k-points, 8 steps) to 53 s (28 atoms, 72 k-points, 8 steps) on 16 vCPUs, summing to 1.8 min.", "r²SCAN+U single point with band energies, 2 runs (28 atoms, 135 k-points, spin-polarised): 36 s (bands at 32 k-points) and 61 s (bands at 113 k-points) on 16 vCPUs (AMD EPYC).", "Together these used 2.3 vCPU-hours."]}}